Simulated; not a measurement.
{"formula": "Na2SnSiS4", "space_group": "Pmn2_1", "property": "spin–orbit splittings at the band edges", "method": {"name": "r²SCAN with spin–orbit coupling", "program": "dft", "known_error": "In our tests on 11 semiconductors with no atom heavier than tellurium, r²SCAN's split-off energies were typically 5% under the measured ones (in Carrier and Wei, arXiv:cond-mat/0403409), while its gaps are usually too narrow, and its spin splittings have had only one test against measurement (Sakano et al., arXiv:1205.3005)."}, "notes": ["The bands, and so the gap, were made self-consistent with spin–orbit coupling, with no atom moved.", "Coordinates of k are in the reciprocal axes of the conventional cell.", "The remaining notes are on the crystal's structure and ground state.", "The gap in r²SCAN+rVV10 is typically 20 to 30% too narrow, by our tests."], "structure": {"cell": {"a": 9.347, "b": 7.005, "c": 5.858}, "sites": [["Na", "4b", 0.2399, 0.1793, 0], ["Sn", "2a", 0, 0.7337, 0.014], ["Si", "2a", 0, 0.3557, 0.5624], ["S", "2a", 0, 0.3843, 0.9288], ["S", "2a", 0, 0.6483, 0.4495], ["S", "4b", 0.1895, 0.2064, 0.4769]], "relaxed_in": "r²SCAN+rVV10", "starting_structure": "a calculated one from the Alexandria database"}, "values": {"r²SCAN_gap_without_the_coupling_eV": 2.42, "r²SCAN_gap_with_the_coupling_eV": 2.4, "valence_top_at": "zone-boundary point k = (0.5, 0.5, 0.5)", "conduction_bottom_at": "zone-boundary point k = (0, 0.5, 0)", "valence_spin_splitting_meV": 0, "valence_spin_splitting_coefficient_α_eV_Å": "under 0.05", "conduction_spin_splitting_meV": 0, "conduction_spin_splitting_coefficient_α_eV_Å": "under 0.05"}, "ground_state": {"method": "r²SCAN+rVV10", "program": "dft", "energy_above_hull_meV_per_atom": 47, "magnetic_order": "none"}, "notes_on_the_results": {"notes": ["Without the coupling, neither edge is a threefold level that lies clear of the other bands, so no split-off energy is given.", "Spins at the valence edge: the band's two branches lie within 1 meV of each other. Near the zone-boundary point k = (0.5, 0.5, 0.5) they have no splitting that is linear in k, or one with a coefficient under 0.05 eV Å. The fit gives about 0.023, which is too small to be resolved here.", "Spins at the conduction edge: the band's two branches lie within 1 meV of each other. Near the zone-boundary point k = (0, 0.5, 0) they have no splitting that is linear in k, or one with a coefficient under 0.05 eV Å. The fit gives about 0.029, which is too small to be resolved here."]}, "run_times": {"this_property": ["r²SCAN single point, 2 runs (16 atoms): 19 s (24 k-points) and 35 s (96 k-points) on 4 vCPUs (Intel Xeon).", "r²SCAN single point with band energies (16 atoms, 24 k-points, bands at 53 k-points): 24 s on 16 vCPUs (Intel Xeon).", "r²SCAN single point with band energies, 2 runs (16 atoms, 24 k-points): 26 s (bands at 16 k-points) and 39 s (bands at 33 k-points) on 4 vCPUs (Intel Xeon).", "r²SCAN+SOC single point with band energies (16 atoms, 24 k-points, with a search for the band edges over many further k-points): 1.9 min on 16 vCPUs (Intel Xeon).", "Together these used 45 vCPU-minutes."]}}